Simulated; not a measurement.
{"formula": "YZnPO", "space_group": "R-3m", "property": "dielectric response", "method": {"name": "r²SCAN perturbation theory, at 0 K", "program": "dft", "known_error": "In our tests against measurements, in r²SCAN, electronic permittivities of main-group and closed-shell compounds were typically 4% too high (65 crystals), and static ones under 20 were 4% off (85, mostly measured at room temperature)."}, "notes": ["The indices and the reflectance, at normal incidence, hold well below the gap and above the vibrations, and the polarisability is by Clausius and Mossotti's relation. A single permittivity is a mean over directions, and the single index and the reflectance follow from the mean electronic permittivity. The principal indices are listed lowest first, and the birefringence is their spread.", "Tensors have x along a and y in the plane of a and b, and a Born tensor is that of the atom at its site's listed position, with a row for each direction of the field.", "The listed frequencies are harmonic, at Γ and transverse, with each degenerate set given once. Stability away from Γ wasn't calculated.", "The remaining notes are on the crystal's structure and ground state.", "The gap in r²SCAN is typically 20 to 30% too narrow, by our tests."], "caution": "Some of these results are doubtful; see the notes after them.", "values": {"static_permittivity": 17.7, "electronic_permittivity": 7.65, "ionic_permittivity": 10.1, "refractive_index": 2.77, "principal_refractive_indices": [2.657, 2.818, 2.818], "birefringence": 0.161, "reflectance_below_the_gap": 0.22, "electronic_polarisability_Å3_per_formula_unit": 10.8, "static_permittivity_tensor": [[16.3, 0, 0], [0, 16.3, 0], [0, 0, 20.5]], "electronic_permittivity_tensor": [[7.94, 0, 0], [0, 7.94, 0], [0, 0, 7.06]], "born_charges_e": [{"site": "Y", "mean": 4.23, "tensor": [[3.72, 0, 0], [0, 3.72, 0], [0, 0, 5.24]]}, {"site": "Zn", "mean": 1.63, "tensor": [[1.83, 0, 0], [0, 1.83, 0], [0, 0, 1.22]]}, {"site": "P", "mean": -2.75, "tensor": [[-2.88, 0, 0], [0, -2.88, 0], [0, 0, -2.5]]}, {"site": "O", "mean": -3.1, "tensor": [[-2.67, 0, 0], [0, -2.67, 0], [0, 0, -3.97]]}], "infrared_active_frequencies_cm-1": [97, 151, 231, 294, 333, 468], "permittivity_that_each_adds": [0.88, 0.25, 3.34, 2.92, 1.79, 0.89], "other_optical_frequencies_cm-1": [86, 136, 137, 233, 305, 332, 399, 464], "highest_polar_longitudinal_frequency_cm-1": 578}, "structure": {"cell": {"a": 3.875, "c": 30.299}, "sites": [["Y", "6c", 0, 0, 0.1203], ["Zn", "6c", 0, 0, 0.3037], ["P", "6c", 0, 0, 0.3877], ["O", "6c", 0, 0, 0.1945]], "relaxed_in": "r²SCAN", "starting_structure": "a calculated one from the Materials Project"}, "ground_state": {"method": "r²SCAN", "program": "dft", "energy_above_hull_meV_per_atom": 0, "magnetic_order": "none"}, "notes_on_the_results": {"notes": ["The k-mesh may be coarse for the vibrations. It wasn't refined further, since a small error in their forces would change the static permittivity by under 4%.", "Of the 10.1 that the ions add to the mean permittivity, 3.34 comes from the vibration at 231 cm⁻¹ (kinetic energy 68% P and 18% Zn), 2.92 from that at 294 cm⁻¹ (70% P and 25% Zn) and 1.79 from that at 333 cm⁻¹ (84% O and 11% Y). The lowest vibration that adds 0.1 or more is at 97 cm⁻¹ (43% Y, 42% Zn and 11% P), and adds 0.88. The polar vibrations' mean frequency, weighted by what each adds and taken over inverse squares, is 214 cm⁻¹.", "The lowest optical vibration's kinetic energy is 62% Zn, 25% P and 12% Y, and the highest one's 80% O and 10% P.", "The structure's symmetry forbids piezoelectricity.", "The remaining notes are on the crystal's structure and ground state.", "Learned potentials relaxed some other structures of this formula and put them higher, and DFT didn't calculate them, so one may still be lower."]}, "run_times": {"this_property": ["r²SCAN DFPT Γ-point phonons, permittivity and Born charges with their ground state (8 atoms, 121 k-points, further k-points of its own for the field's response): 25 s on 16 vCPUs (AMD EPYC)."]}}